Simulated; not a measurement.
{"material": "amorphous Si₀.₆Hf₀.₄O₂ on GaN", "family": "amorphous insulators on GaN and silicon carbide", "design": {"channel": "GaN", "host": "Si", "guest": "Hf", "share": 0.4, "nitrogen": 0}, "what": "band alignment of amorphous Si₀.₆Hf₀.₄O₂ on GaN(0001)", "method": "The line-up is the mean of 10 stacks in r²SCAN, and the insulator's edges are the median of 6 vibrating cells in dielectric-dependent PBE0. All were quenched with the learned potential PET-MAD. The channel's edges are HSE06's, with spin–orbit coupling. The code is our DFT code, but for the channel's lattice and spin–orbit shift and the permittivity, which are VASP's. The interfaces are abrupt, with no interlayer. A stack has a gap if r²SCAN gives it over 0.3 eV at its one k-point. The others are averaged in, and the barriers are unsound if they are the majority. The optical permittivity is from r²SCAN in VASP.", "check_against_measurements": {"summary": "Barriers for holes were compared with 18 photoemission values from three groups, mostly of simple oxides on GaN. A change of insulator within one group's values was 0.63 eV off, against 1.03 eV for predicting no change, but among the metal oxides alone it was hardly better than predicting no change. Barriers for electrons failed the same check (1.6 eV off, no better than no change), and oxynitrides, the interface's own dipole and the other properties are unchecked.", "properties": {"barrier for holes": {"bar": "missed, with an error in a change of 0.63 eV, where 0.5 was allowed and predicting no change gives 1.03", "least_change_taken_as_resolved": "0.65 eV"}}, "failed": {"barrier for electrons": "an error in a change of 1.63 eV, against a bar of 0.50 and 1.60 for predicting no change"}}, "known_limit": "Against 12 measured cases on GaN and SiC, ten of this method's conduction edges were within about 0.8 eV, as often high as low. MgO's was about 3 eV too low, and that of an oxide of Al and Ti 1.5 eV too high. So a change in the barrier for electrons between insulators was no better than predicting none.", "caveats": ["By our own rule, a cell is partly crystallised if its cations' strongest Bragg peak is over half a perfect crystal's. Glassy ones have 0.15 to 0.4 of it, and some lie between.", "The hybrid's gaps of these glasses can miss those of real films by about 2 eV either way. Silica's is 9.9 eV against a measured 8.9 (Afanas'ev and Stesmans, 2000), and MgO's barriers on GaN are 2.3 eV for holes and 0.1 for electrons, against a measured 1.2 and 2.8 (Supardan and colleagues, 2019)."], "against_photoemission": "This very pair wasn't compared. In the check's SiO₂ on GaN, the barrier for holes is within 0.1 eV of the median of 2 series of measurements (whose values span 1.2 eV). This design may miss by another amount.", "percent_of_stacks_with_a_gap": 100.0, "channel_gap_ev": 3.154, "values": {"electron_barrier_ev": 3.202, "hole_barrier_ev": 1.624, "insulator_gap_ev": 7.98, "density_g_cm3": 4.301, "optical_permittivity": 2.578}, "standard_errors_of_sampling": {"electron_barrier_ev": 0.201, "hole_barrier_ev": 0.169, "insulator_gap_ev": 0.139, "density_g_cm3": 0.071, "optical_permittivity": 0.025}, "partly_crystallised_but_counted_with_the_rest": {"stacks": "0 of 10", "cells_of_the_glass": "0 of 6"}, "definitions": "The barrier for holes is the channel's valence edge less the insulator's, and that for electrons is the insulator's conduction edge less the channel's. By our own rule, the glass's valence edge passes over one filled level for every 20 anions, which in oxides usually puts it 0.2 to 0.7 eV under the highest, and with nitrogen can put it further. Its conduction edge passes over up to as many empty levels that are spread over fewer than ten atoms.", "run_times": ["r²SCAN and HSE06 on the channel's crystal in our DFT code (4 atoms): 11 s on 16 vCPUs (Intel Xeon).", "melt, quench and vibrations of the glass with PET-MAD, 6 runs (105 atoms): 2,410 to 2,754 s each on 4 vCPUs (AMD EPYC).", "r²SCAN relaxation of the glass in our DFT code, 6 runs (105 atoms): 123 to 707 s each on 16 vCPUs (AMD EPYC, Intel Xeon).", "levels of the glass in our DFT code, once with HSE06 and twice with dielectric-dependent PBE0, 6 runs (105 atoms): 325 to 522 s each on 16 vCPUs (AMD EPYC).", "melt and quench of the insulator on the channel with PET-MAD, 10 runs (291 atoms): 1,073 to 6,388 s each on 16 vCPUs (AMD EPYC, Intel Xeon).", "r²SCAN relaxation of the stack in our DFT code, 10 runs (381 atoms): 471 to 1,426 s each on 16 vCPUs (AMD EPYC, Intel Xeon)."]}